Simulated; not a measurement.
{"title": "Selective deposition: the packing of a layer of pyrrole on bare TiN(100)", "series": [{"series": "Selective deposition: a layer of pyrrole on each surface", "what_changes": "the surface"}, {"series": "Selective deposition: a layer of each inhibitor on bare TiN(100)", "what_changes": "the inhibitor"}], "layer": "a layer of C₄H₄N from pyrrole, held by N–Ti bonds", "equation": "pyrrole → C₄H₄N* + ½ H₂", "notation": "A star marks what is bound to the surface.", "method": {"slab": "The slab was cut from the bulk crystal, with 4 atomic layers. The lowest 2 are held at the bulk's places. Its pattern was then repeated in a wider cell. For this record DFT relaxed all but the 80 held atoms of the slab's 160 (Ti₈₀N₈₀), in a periodic cell of 13.36 by 13.36 Å at 90° (1.78 nm²) that is 25 Å high.", "dft": "Plane-wave PAW DFT, with a cutoff of 510 eV (around which the plane waves fade out), a 2×2 mesh of k-points shifted from Γ by 0.5 and 0.5 of a step, Gaussian smearing of 0.2 eV and a dipole correction. Each gas is one molecule in a box, at the same cutoff. Structures were converged on r²SCAN+rVV10's own forces, nearly always to 0.04 eV/Å, and to 0.1 unless a doubt says otherwise, by our optimiser, in which a learned potential only chooses the next point. Each energy is then a single point with a search for lower electronic states, magnetic ones included. The values in optB88-vdW, rev-vdW-DF2 and RPBE are such single points on r²SCAN+rVV10's structures, and not those methods' own minima or saddles. RPBE has no dispersion term, so can put a state that dispersion binds, as it does a large adsorbed molecule, far too high.", "form": "Its form is the product of a first reaction on the clean face: scission of its N–H bond at the face's N. Our rule on r²SCAN+rVV10's rates picked it as the likeliest to last, of the forms that were calculated. The hydrogen that it leaves on the face is taken to go as H₂, with no barrier calculated. The fragment may well go on to lose more, which this layer leaves out.", "search": "Molecules were added one at a time, from 789 starts in all, which the potential PET-MAD (PET-MAD-S 1.6, learned from r²SCAN without spin), with D3(BJ) added, relaxed and ranked. The molecules could change their sites, and evenly spaced starts were tried too. The best were also annealed from 450 K with a second learned potential. At each listed coverage DFT took a few steps from the best few of each search, and relaxed the lowest. A lower packing may exist."}, "known_errors": ["This method's transition states missed our check against measurements: r²SCAN+rVV10 put 18 of 19, mostly of small molecules on silicon and metals, lower against the gas than experiments do, and was off by 0.38 eV on average (76% of their mean size, or 3.7 decades in a rate at 250 °C), and rev-vdW-DF2 by 0.30 eV (59%). A second check judged r²SCAN+rVV10's mean errors by pass marks that we fixed beforehand. Its measurements are mostly of small molecules, and its desorptions mostly of weakly bound ones, near 200 K. The 55 free-energy barriers to desorption from metals were 22% off, mostly too high, which passes, but is no better than guessing one value for all (rev-vdW-DF2 was 30% off, mostly too low, and misses). Without Au and Ag r²SCAN+rVV10's error is 32%, which would miss. The 31 on bare oxides and graphite were 18% off, which passes (rev-vdW-DF2 was 29% off, and misses). The 20 prefactors of desorption were 1.5 decades off, mostly too high, which only just passes, but is no better than guessing one value for all. The 16 free-energy barriers to a first reaction on metals were 26% off, mostly too low, which misses (rev-vdW-DF2 was 26% off, mostly too low, and misses). The 14 free-energy barriers to a layer's decomposition on metals were 51% off, mostly too high, which misses, and is no better than guessing one value for all (rev-vdW-DF2 was 50% off, and misses). The worst was four times too high, in a perfect layer that left its fragments no free site, and 3 more layers gave no value. The 10 chances that a precursor reacts at a collision were 4.2 decades off, too high in 8, which misses, and is no better than guessing one value for all (rev-vdW-DF2 was 4.0 decades off, too high in 8, and misses). About half of those references are our estimates from the dose that saturates a face, whereas the calculation is for its best site. The 12 chances that H₂ or CH₄ reacts at a collision with a metal were 1.6 decades off, too high in 12, which passes (rev-vdW-DF2 was 1.0 decades off, too high in 10, and passes). The 43 full layers' densities were 27% off, which misses. On metals the outcome was right for 42 of 43 molecules that react on heating, and 18 of 27 that leave whole, which misses. Another 5 of its slowest cases hadn't ended. No rate was checked for a precursor of Mo, Ru or Hf, on a native oxide, or for any precursor on a layer.", "Of 30 random early layers that were searched again, twice as hard and from another seed, 28 (nine on conductors) were compared in r²SCAN+rVV10, as the other two had since been given another form. The full layer's count changed in 10 (36%), by one molecule in seven and by two in three, so its density is rough. At the same coverage the mean energy of adding moved by 0.05 eV on average (4% of its mean size), either way. The first molecule's moved by over 0.1 eV in five, and by 0.69 eV (32%) at most.", "Every molecule takes one form, that of the first on the clean face, and counts only if it lies about as close to the face as that. Later reactions, such as further bonds to the face or cross-links, are left out, as are the barriers to adding each molecule. The cell holds a whole number of molecules, so the density comes in steps of 0.56 per nm². A real layer has disorder and gaps that so small a cell can't show.", "Energies are electronic ones, extrapolated to no smearing, with no zero-point, thermal or entropy terms and no spin–orbit coupling. They hold for this slab and coverage, and the slab's size wasn't varied for this case.", "These are calculated steps on ideal slabs, and no forecast of whether or where a film grows, even where the methods agree. A rule that we built on such steps called 22 of 50 published cases of selective deposition rightly (44%), where always saying “no selectivity” gets 25."], "coverages": {"about": "An energy of adding is the equation's, for each molecule that was added since the row before, and is negative where that is favourable. Heights are those of each molecule's top atom above the clean face's four highest heavy atoms. The hidden share and the widest opening (a circle's diameter) are of the molecules' van der Waals spheres, seen from straight above. The spacing is the mean distance to the nearest molecule's foot. Charges are Bader's, for each molecule's largest fragment. All but the energies are r²SCAN+rVV10's.", "in_order": [{"molecules": 0, "per_nm2": 0.0, "dipole_e_Å": -0.25, "work_function_eV": 2.81}, {"molecules": 1, "per_nm2": 0.6, "energy_of_adding_eV": {"r²SCAN+rVV10": -1.28, "rev-vdW-DF2": -1.03, "optB88-vdW": -1.18, "RPBE": -0.07}, "bonds_to_the_face": {"N–Ti": {"for_each_molecule": 1.0, "mean_Å": 2.21}}, "heights_Å": [3.3], "spacing_Å": 13.4, "hidden_share": 0.15, "widest_opening_Å": 12.4, "charge_e": -0.68, "dipole_e_Å": -0.59, "work_function_eV": 3.14}, {"molecules": 2, "per_nm2": 1.1, "bonds_to_the_face": {"N–Ti": {"for_each_molecule": 1.0, "mean_Å": 2.2}}, "heights_Å": [3.4, 3.4], "spacing_Å": 6.7, "hidden_share": 0.31, "widest_opening_Å": 8.5, "charge_e": -0.67, "dipole_e_Å": -0.87, "work_function_eV": 3.42}, {"molecules": 3, "per_nm2": 1.7, "bonds_to_the_face": {"N–Ti": {"for_each_molecule": 1.0, "mean_Å": 2.17}}, "heights_Å": [3.3, 3.4, 4.1], "spacing_Å": 5.2, "hidden_share": 0.45, "widest_opening_Å": 7.0, "charge_e": -0.65, "dipole_e_Å": -1.15, "work_function_eV": 3.69}, {"molecules": 4, "per_nm2": 2.2, "bonds_to_the_face": {"N–Ti": {"for_each_molecule": 1.0, "mean_Å": 2.16}, "C–Ti": {"for_each_molecule": 0.2, "mean_Å": 2.66}}, "heights_Å": [3.2, 3.3, 4.0, 4.0], "spacing_Å": 4.4, "hidden_share": 0.59, "widest_opening_Å": 6.4, "charge_e": -0.64, "dipole_e_Å": -1.36, "work_function_eV": 3.89}, {"molecules": 6, "per_nm2": 3.4, "bonds_to_the_face": {"N–Ti": {"for_each_molecule": 1.0, "mean_Å": 2.11}, "C–Ti": {"for_each_molecule": 0.2, "mean_Å": 2.62}}, "heights_Å": [3.2, 3.3, 3.8, 4.0, 5.1, 5.2], "spacing_Å": 4.7, "hidden_share": 0.79, "widest_opening_Å": 2.9, "charge_e": -0.61, "dipole_e_Å": -1.8, "work_function_eV": 4.33}, {"molecules": 7, "per_nm2": 3.9, "is": "the full layer", "bonds_to_the_face": {"C–Ti": {"for_each_molecule": 0.4, "mean_Å": 2.6}, "N–Ti": {"for_each_molecule": 1.0, "mean_Å": 2.07}}, "heights_Å": [3.8, 3.8, 3.8, 4.3, 5.1, 5.1, 5.1], "spacing_Å": 4.1, "hidden_share": 0.86, "widest_opening_Å": 1.8, "charge_e": -0.59, "dipole_e_Å": -1.92, "work_function_eV": 4.45}, {"molecules": 8, "per_nm2": 4.5, "is": "one more than the full layer", "bonds_to_the_face": {"N–Ti": {"for_each_molecule": 1.0, "mean_Å": 2.03}, "C–Ti": {"for_each_molecule": 0.1, "mean_Å": 2.59}}, "heights_Å": [3.7, 3.9, 4.8, 5.1, 5.1, 5.1, 5.2, 5.2], "spacing_Å": 4.0, "hidden_share": 0.87, "widest_opening_Å": 3.0, "charge_e": -0.57, "dipole_e_Å": -2.03, "work_function_eV": 4.56}]}, "full_layer": {"criterion": "By our own criterion the layer is full once further molecules would each gain over 0.7 eV less than the first, on average. That is, roughly and within bounds of our own, how much more weakly a molecule could bind and still be taken up and stay at 200 °C.", "molecules": 7, "per_nm2": 3.9, "count_by_each_method_among_the_listed_coverages": {"r²SCAN+rVV10": 7, "rev-vdW-DF2": 7, "optB88-vdW": 7, "RPBE": 7}}, "values": [{"quantity": "the energy of adding the first molecule", "eV": {"r²SCAN+rVV10": -1.28, "rev-vdW-DF2": -1.03, "optB88-vdW": -1.18, "RPBE": -0.07}, "agreement": "The slab's 3 methods with dispersion agree on the sign, and span 0.25 eV, or 20% of r²SCAN+rVV10's value. RPBE, without dispersion, has the same sign as r²SCAN+rVV10."}, {"quantity": "the mean energy of adding a molecule, up to the full layer", "eV": {"r²SCAN+rVV10": -1.14, "rev-vdW-DF2": -0.91, "optB88-vdW": -1.1, "RPBE": 0.12}, "agreement": "The slab's 3 methods with dispersion agree on the sign, and span 0.23 eV, or 20% of r²SCAN+rVV10's value. RPBE, without dispersion, has the opposite sign to r²SCAN+rVV10."}], "notes": ["On a 3×3 mesh of k-points, r²SCAN+rVV10 moves the first molecule's energy by -0.05 eV (4%).", "On a 3×3 mesh of k-points, r²SCAN+rVV10 moves the full layer's mean energy by -0.03 eV (2%)."], "structure": {"about": "The full layer as r²SCAN+rVV10 relaxed it, in Å, without the hydrogens on carbon. The vacuum lies along +z.", "cell_in_the_plane": [[13.36, 0.0], [0.0, 13.36]], "molecules": ["C 7.99 -0.55 15.65; C 9.19 -1.28 15.48; C 10.04 -0.46 14.73; N 9.41 0.74 14.44; C 8.17 0.67 15.00", "C 5.45 8.50 16.62; C 5.93 9.83 16.62; C 5.91 10.26 15.30; N 5.44 9.25 14.49; C 5.17 8.18 15.31", "C 0.47 10.44 16.61; C 1.89 10.38 16.66; C 2.33 10.49 15.36; N 1.26 10.63 14.50; C 0.12 10.59 15.29", "C 4.94 1.97 16.66; C 5.44 3.30 16.66; C 5.61 3.66 15.33; N 5.26 2.61 14.51; C 4.85 1.59 15.34", "C 8.23 6.00 15.63; C 9.47 5.37 15.43; C 10.26 6.25 14.69; N 9.55 7.42 14.44; C 8.33 7.25 15.02", "C 2.09 5.07 15.41; C 2.36 6.44 15.62; C 1.33 7.15 15.00; N 0.44 6.29 14.42; C 0.92 5.02 14.66", "C -0.09 2.26 15.88; C 1.17 1.63 15.99; C 1.16 0.57 15.09; N -0.04 0.51 14.43; C -0.79 1.58 14.89"], "atoms_of_the_face_that_they_are_bonded_to": "Ti -0.01 -0.01 12.42; Ti 1.33 10.70 12.48; Ti 9.37 1.34 12.41; Ti -0.01 6.67 12.40; Ti 5.34 9.34 12.45; Ti 10.65 12.03 12.29; Ti 1.34 4.05 12.31; Ti 9.39 8.03 12.43; Ti 5.32 2.66 12.47; Ti 10.66 5.34 12.32"}, "run_times": ["search for a layer's packing with the learned potential PET-MAD and D3(BJ), 11 runs (169 to 259 atoms): 399 to 1,592 s each on 32 vCPUs (AMD EPYC, Intel Xeon).", "r²SCAN+rVV10 relaxation, with the learned potential PET-MAD choosing the steps, 3 runs (160 to 214 atoms): 111 to 785 s each on 16 vCPUs (AMD EPYC, Intel Xeon).", "r²SCAN+rVV10 single point, with a search for lower electronic states, 13 runs (160 to 259 atoms): 779 to 3,783 s each on 16 vCPUs (AMD EPYC, Intel Xeon).", "anneals by molecular dynamics, and relaxations with a learned potential, and not DFT, 10 runs (169 to 259 atoms): 66 to 223 s each on one shared H100.", "r²SCAN+rVV10 start of a relaxation, with the learned potential PET-MAD choosing the steps, 46 runs (169 to 259 atoms): 137 to 3,014 s each on 16 vCPUs (AMD EPYC, Intel Xeon).", "r²SCAN+rVV10 relaxation of a molecule in the DFT code, with the learned potential PET-MAD choosing the steps, 2 runs (2 to 10 atoms): 13 to 48 s each on 8 vCPUs (AMD EPYC).", "r²SCAN+rVV10 single point of a molecule in the DFT code, with a search for lower electronic states, 2 runs (2 to 10 atoms): 14 to 37 s each on 8 vCPUs (AMD EPYC).", "search for a layer's weakest molecule with the learned potential PET-MAD and D3(BJ) (223 atoms): 243 s on 16 vCPUs (AMD EPYC).", "rev-vdW-DF2 single point, with a search for lower electronic states, 9 runs (160 to 232 atoms): 305 to 998 s each on 16 vCPUs (AMD EPYC, Intel Xeon).", "optB88-vdW single point, with a search for lower electronic states, 9 runs (160 to 232 atoms): 292 to 1,476 s each on 16 vCPUs (AMD EPYC, Intel Xeon).", "RPBE single point, with a search for lower electronic states, 9 runs (160 to 232 atoms): 375 to 1,802 s each on 16 vCPUs (AMD EPYC, Intel Xeon).", "rev-vdW-DF2 single point of a molecule in the DFT code, with a search for lower electronic states, 2 runs (2 to 10 atoms): 14 to 27 s each on 8 vCPUs (AMD EPYC, Intel Xeon).", "optB88-vdW single point of a molecule in the DFT code, with a search for lower electronic states, 2 runs (2 to 10 atoms): 14 to 22 s each on 8 vCPUs (AMD EPYC).", "RPBE single point of a molecule in the DFT code, with a search for lower electronic states, 2 runs (2 to 10 atoms): 7 to 12 s each on 8 vCPUs (AMD EPYC).", "r²SCAN+rVV10 single point, with a search for lower electronic states, 3 runs (160 to 223 atoms): 709 to 1,040 s each on 32 vCPUs (AMD EPYC)."]}